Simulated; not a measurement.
{"step": "Si2H6* → SiH3SiH2* + H*", "covered_by": "Br*, 10 in the cell, or 7.4 a nm²", "face": "Mo₃Si(110)", "about": "Part of a network of reactions for the thermal atomic layer deposition of Mo3Si on itself. The slab was cut from the crystal at rev-vdW-DF2's lattice (a = 4.891 Å), and is 6.7 Å thick, with its lowest 44% of atoms held and Si outermost. In rev-vdW-DF2 it had the lowest surface energy of 15 endings of 5 low-index faces that aren't polar, each in its smallest cell, at chemical potentials midway between those of the film's equilibria with its two neighbouring solids. In rev-vdW-DF2's tests of this slab with Cl, CO and an adatom, a finer k-mesh than the energies' moved an energy of adsorption by up to 0.008 eV (0.5%), a wider cell (where the site was the same) by 0.005 eV (0.3%), and more held layers by 0.05 eV (3.1%), where the percentages are of those energies' mean size.", "method": "Plane-wave PAW DFT in our DFT code. rev-vdW-DF2 made the structures and vibrations, from starts that learned potentials proposed, and r²SCAN+rVV10, optB88-vdW and RPBE are single points on those structures. optB88-vdW is close kin to rev-vdW-DF2, so their agreement shows little. RPBE has no dispersion, so it binds large fragments too weakly, to the slab and to each other. A star marks what is adsorbed. Energies are electronic, with no zero-point energy unless they say so. PET-MAD ran with D3 dispersion. The slab is Mo48Si24, with its lowest 32 atoms held, in a cell of 1.35 nm² by 25 Å, with a dipole correction. Its k-mesh is 2×2 shifted for structures and 3×3 shifted for energies, which are extrapolated from a Gaussian smearing of 0.2 eV. Each energy had a search for lower electronic states. rev-vdW-DF2's also tested for a magnet, and the other methods have spin only where it found one. In a bond or a structure the slab's atoms are marked (s) and the layer's (l), and z is from the slab's highest atom under the layer alone. Atoms count as bonded within 1.22 times the sum of their covalent radii plus 0.1 Å, and hollows of different stacking aren't told apart. Wavenumbers are with the slab held still, so by the reduced mass the stretch of a bond to one of its atoms is too low, by up to about half where that atom is much the lighter. The layer is held still too, so the stretch of a heavy atom's bond to one of its light atoms can be several times too low. The layer's copies are spectators, and whatever the equation names is added to them. Every structure has that same count, which stay whole on the slab but are arranged anew, and its energy is taken against the layer alone, as its own search arranged it, which needn't be the lowest way. What is added can squeeze the spectators into the rest of a small cell, which can cost more than on a wide face at this coverage. Only a metal atom that is added, bare or in a complex, may bond to spectators, and not if one of its ligands is their like. Any other bond to one counts as another species, and so as another step. Whether such a layer would form, or last at a process's temperature, isn't tested here. Each reactant and product is at its lowest found, in a cell of its own with the whole layer. But Si2H6* was sought by landing the free molecule, so a lower form may lie behind a barrier. A path may pass through such a form, and the values still count from the given one.", "the_layer_alone_in_rev-vdW-DF2": {"copies_by_their_bonds": {"Br to 1 Mo and 1 Si": 6, "Br to 1 Mo": 2, "Br to 1 Si": 2}}, "search": "The learned potential PET-MAD began 18 scans and 40 guesses with the bonds half made, tried tops in 64 further arrangements of the spectators, and refined the lowest. DFT tried 3 of its lowest paths, and a lower one may exist. Moves between sites, of the spectators too, are taken to be faster than the step.", "known_errors": ["Against 15 barriers of small molecules on Ru, Rh, Ir and NiAl, derived from measurements (three are those of functionals that match molecular beams, one of them RPBE), the mean absolute error was 0.41 eV (46% of the mean size) in rev-vdW-DF2, 0.50 (55%) in r²SCAN+rVV10, 0.35 (39%) in optB88-vdW and 0.16 (18%) in RPBE. On average rev-vdW-DF2 put the 7 from the gas 0.56 eV (77%) too low, the 5 splittings on the surface 0.29 eV (31%) too low and the 3 recombinations 0.28 eV (22%) too high. In rev-vdW-DF2, 29 differences between them of over 0.2 eV (0.87 on average) were 58% off, and 86% had the right sign. So rev-vdW-DF2 missed our pass mark (0.2 eV and 25%, with differences under 50% off and 85% right in sign). RPBE met it. Trends between faces are barely tested. No measured case had a halogen, a precursor or a large ligand, or was on Mo or a silicide.", "That check is of clean faces. Among spectators only two values were checked, water's binding among O on Ru and CO's barrier to burning among O on Rh (with 0.44 of a layer, against the measured 0.5), and the mean absolute error was 0.18 eV (20% of the mean size) in rev-vdW-DF2, 0.33 (37%) in r²SCAN+rVV10, 0.18 (21%) in optB88-vdW and 0.27 (30%) in RPBE. These are too few for a pass.", "A lower arrangement may exist. A fragment that is no step's reactant has seldom had such a start.", "Of 161 random states and tops on covered faces, a search twice as long from another seed found one lower by over 0.1 eV for 29 (18%), by 1.12 eV at most, and only a higher one for 25. It found one for 1 of the 2 that had none.", "In 14 random cases with no spin in the narrower cells, VASP's r²SCAN+rVV10 gave the saddles' heights over their two ends within 0.008 eV of this program's on average (1.0% of their mean size), and 0.04 eV at worst."], "outcome": "The top is a saddle that was converged on DFT's forces, with a negative curvature along its mode. DFT relaxations from its two sides gave the structures before and after it. Those could stop at 0.05 eV/Å, so either may be a shelf and no true minimum.", "top_above_the_reactants_eV": {"covered": {"r²SCAN+rVV10": 0.89, "optB88-vdW": 1.11, "RPBE": 1.73}, "clean": {"rev-vdW-DF2": 0.33, "r²SCAN+rVV10": 0.4, "optB88-vdW": 0.28, "RPBE": 0.21}}, "top_above_the_free_molecule_eV": {"covered": {"r²SCAN+rVV10": 0.57, "optB88-vdW": 0.7, "RPBE": 1.91, "signs": "agree"}, "clean": {"rev-vdW-DF2": -1.39, "r²SCAN+rVV10": -1.46, "optB88-vdW": -1.25, "RPBE": -0.61}}, "top_above_the_products_eV": {"covered": {"r²SCAN+rVV10": 0.76, "RPBE": 0.73}, "clean": {"rev-vdW-DF2": 0.75, "r²SCAN+rVV10": 0.88, "optB88-vdW": 0.56, "RPBE": 0.52}}, "reaction_energy_eV": {"covered": {"rev-vdW-DF2": 0.18, "r²SCAN+rVV10": 0.13, "optB88-vdW": 0.39, "RPBE": 1.01, "range": "0.88 eV, 206% of their mean size (0.26 eV without RPBE)", "signs": "agree"}}, "rise_of_the_top_from_the_clean_face_eV": {"r²SCAN+rVV10": 2.04, "optB88-vdW": 1.95, "RPBE": 2.52, "signs": "agree"}, "rates": {"about": "By transition-state theory, at kT/h over the highest in free energy of the top and the two sides, with no tunnelling, diffusion or count of equivalent paths. Where two fragments meet, a constant is per site, and is to be multiplied by both coverages. The adsorbate's atoms vibrate harmonically on a rigid slab, with imaginary modes and those under 50 cm⁻¹ raised to that, which understates the entropy of what is loosely bound. They leave out the layer's own vibrations and the entropy of its arrangements.", "°C": [200, 300, 400], "forward": {"rev-vdW-DF2_zero_point_change_to_the_top_eV": -0.05, "rev-vdW-DF2_prefactor_over_the_top_at_300_°C_per_s": "9.0e+10", "log10_rate_constant_per_s": {"rev-vdW-DF2": [1.9, 3.4, 4.6], "r²SCAN+rVV10": [2.0, 3.6, 4.7], "optB88-vdW": [-0.4, 1.6, 3.0], "RPBE": [-7.0, -3.9, -1.7], "range": [9.0, 7.5, 6.4], "range_without_RPBE": [2.4, 2.0, 1.7]}}, "backward": {"rev-vdW-DF2_zero_point_change_to_the_top_eV": -0.03, "rev-vdW-DF2_prefactor_over_the_top_at_300_°C_per_s": "9.0e+12", "log10_rate_constant_per_s": {"rev-vdW-DF2": [5.5, 6.9, 7.9], "r²SCAN+rVV10": [5.2, 6.6, 7.6], "optB88-vdW": [5.6, 6.9, 7.9], "RPBE": [5.5, 6.9, 7.8], "range": [0.4, 0.3, 0.3], "range_without_RPBE": [0.4, 0.3, 0.3]}}, "from_the_gas": {"about": "Of an ideal gas that is trapped at every collision, and then either leaves or takes this step, on 15 sites a nm². It assumes a free way to where the path begins, which may be a ready hole in the layer, so the real chance may be orders of magnitude lower.", "collisions_per_site_and_s_at_10_Pa": [10000.0, 9300.0, 8600.0], "log10_chance_per_collision_if_the_way_in_is_free": {"rev-vdW-DF2": [-10.4, -9.2, -8.3], "r²SCAN+rVV10": [-10.2, -9.0, -8.1], "optB88-vdW": [-11.5, -10.1, -9.1], "RPBE": [-24.4, -20.8, -18.1], "range": [14.2, 11.8, 10.0], "range_without_RPBE": [1.3, 1.1, 1.0]}}}, "in_rev-vdW-DF2": {"apart": {"Si2H6*": "it lies clear of the slab", "H*": "H to 2 Mo", "SiH3SiH2*": "Si to 1 Mo and 1 Si; H to 1 Mo"}, "along_the_path": {"before": {"eV_against_the_top_on_the_structures_mesh": -0.29, "parting_Si1–H2_Å": 1.59, "bonded": "Si to 1 Mo; H to 1 Mo"}, "top": {"eV_against_the_top_on_the_structures_mesh": 0.0, "parting_Si1–H2_Å": 2.28, "bonded": "Si to 1 Mo; H to 1 Mo"}, "after": {"eV_against_the_top_on_the_structures_mesh": -0.07, "parting_Si1–H2_Å": 2.7, "bonded": "Si to 1 Mo; H to 2 Mo"}}, "at_the_top": {"bonds_to_the_slab_Å": {"Si1–Mo(s)": [2.67], "H2–Mo(s)": [1.77]}, "own_bonds_Å": {"Si1–H3": 1.49, "Si1–H4": 1.5, "Si1–Si5": 2.36, "Si5–H6": 1.49, "Si5–H7": 1.49, "Si5–H8": 1.5}, "bader_charge_e": -0.31, "bader_charges_e": {"Si1": 1.29, "H2": -0.31, "H3": -0.64, "H4": -0.64, "Si5": 1.92, "H6": -0.65, "H7": -0.65, "H8": -0.64}, "work_function_eV": {"the_layer_alone": 5.41, "with_it": 5.44}, "wavenumbers_cm-1": "524i 62 100 123 168 198 222 414 418 439 473 494 707 722 834 893 913 922 1631 2101 2128 2146 2152 2161", "to_the_nearest_spectators_Å": ["H3–Br(l) 2.80", "H7–Br(l) 3.15", "H4–Br(l) 3.54"], "structure_Å": "Si1 0.00 0.00 2.06; H2 -1.80 -0.37 0.70; H3 0.20 -1.39 2.56; H4 1.33 0.66 2.28; Si5 -1.29 0.97 3.78; H6 -1.24 2.47 3.77; H7 -2.72 0.54 3.81; H8 -0.62 0.50 5.03; Mo(s) -0.59 0.02 -0.54; Br(l) 0.40 -4.03 1.63; Br(l) -4.82 -0.24 1.60; Br(l) 4.57 2.00 1.76"}}, "notes": ["Si2H6* is bound differently on the clean face (Si to 2 Mo and 2 Si; H to 1 Mo; Si to 1 Mo and 1 Si; H to 1 Si), so the two faces' values are of unlike states.", "In RPBE the reactant lies above the free molecule at this structure, so barriers and rates from that state mean little there."], "doubts": ["Some of these results are doubtful; see the notes after them."], "notes_on_the_results": {"doubts": ["In rev-vdW-DF2 1 of 5 starts of SiH3SiH2* didn't stay as they were. The lowest of those bonded to a spectator, or changed or pushed off one, 0.36 eV below the given state, which may be short-lived."]}, "run_times": ["a search for a fragment's layers with the learned potential PET-MAD (92 atoms): 2,892 s on 16 vCPUs (AMD EPYC).", "anneals by molecular dynamics, and relaxations with a learned potential, and not DFT (82 atoms): 86 s on one shared H100.", "relaxations with a learned potential, and not DFT (82 atoms): 2 s on one shared H100.", "rev-vdW-DF2 relaxation of a slab in our DFT code, 5 runs (82 atoms): 70 to 110 s each on 16 vCPUs (AMD EPYC).", "rev-vdW-DF2 single point on a slab in our DFT code, with a search for lower electronic states, 4 runs (82 to 90 atoms): 21 to 618 s each on 16 vCPUs (AMD EPYC, Intel Xeon).", "a search for a fragment's poses with the learned potential PET-MAD (80 atoms): 496 s on 16 vCPUs (AMD EPYC).", "a search for a step's saddles with the learned potential PET-MAD, 2 runs (80 to 90 atoms): 828 to 943 s each on 16 vCPUs (AMD EPYC).", "a search for a fragment's poses among spectators with the learned potential PET-MAD (90 atoms): 1,125 s on 16 vCPUs (Intel Xeon).", "rev-vdW-DF2 search for a saddle and its ends in our DFT code, with the learned potential PET-MAD choosing the steps (90 atoms): 2,451 s on 16 vCPUs (Intel Xeon).", "r²SCAN+rVV10 single point on a slab in our DFT code, with a search for lower electronic states, 2 runs (82 to 90 atoms): 125 to 151 s each on 16 vCPUs (AMD EPYC).", "optB88-vdW single point on a slab in our DFT code, with a search for lower electronic states, 2 runs (82 to 90 atoms): 44 to 80 s each on 16 vCPUs (AMD EPYC, Intel Xeon).", "RPBE single point on a slab in our DFT code, with a search for lower electronic states, 2 runs (82 to 90 atoms): 86 to 168 s each on 16 vCPUs (Intel Xeon).", "rev-vdW-DF2 force constants of an adsorbate by finite differences in our DFT code, 2 runs (90 atoms): 532 to 830 s each on 16 vCPUs (AMD EPYC, Intel Xeon)."]}